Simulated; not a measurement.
{"formula": "WNi12Ge3", "space_group": "P4/mmm", "property": "plasma frequency and Fermi velocity", "method": {"name": "r²SCAN", "program": "The DFT code and BoltzTraP2 26.3.1", "known_error": "In our tests on 28 metals, its plasma frequencies missed the measured ones by 13% in the median and were mostly too high, most of all in the magnets Fe and FeSn, at 1.7 and 2.6 times the measured."}, "notes": ["BoltzTraP2 interpolated the bands from 300 irreducible k-points. The sums over the Fermi surface are at 300 K, without spin–orbit coupling. The plasma frequency is Drude's, unscreened. All electrons are taken to have one mean free path λ, which isn't calculated. Correlations that make electrons heavier are left out."], "structure": {"cell": {"a": 3.552, "c": 14.202}, "sites": [["W", "1a", 0, 0, 0], ["Ni", "1c", 0.5, 0.5, 0], ["Ni", "1d", 0.5, 0.5, 0.5], ["Ni", "2h", 0.5, 0.5, 0.2505], ["Ni", "4i", 0, 0.5, 0.1257], ["Ni", "4i", 0, 0.5, 0.3759], ["Ge", "1b", 0, 0, 0.5], ["Ge", "2g", 0, 0, 0.2562]], "relaxed_in": "r²SCAN", "starting_structure": "a calculated one from the Alexandria database"}, "values": {"plasma_frequency_eV": 2.42, "rms_fermi_velocity_1e5_m_per_s": 2.02, "resistivity_times_mean_free_path_1e-16_ohm_m2": 18.8, "lowest_plasma_frequency_eV": 1.35, "highest_plasma_frequency_eV": 2.8, "resistivity_times_mean_free_path_along_best_axis_1e-16_ohm_m2": 14.0, "resistivity_times_mean_free_path_along_worst_axis_1e-16_ohm_m2": 60.8}, "ground_state": {"method": "r²SCAN", "program": "dft", "energy_above_hull_meV_per_atom": 26, "magnetic_order": "none"}, "notes_on_the_results": {"notes": ["The plasma frequency is 2.80 eV in the ab plane and 1.35 along c, with a root mean square of 2.42. On their own k-mesh, these sums have 0.61 states per eV and atom at the Fermi level.", "The resistivity times λ is 14.0 × 10⁻¹⁶ Ω m² in the ab plane and 60.8 along c, with a harmonic mean of 18.8."]}, "run_times": {"this_property": ["r²SCAN single point with band energies, 5 runs (16 atoms, 256 k-points): from 8 s (bands at 56 k-points) to 50 s (bands at 300 k-points) on 16 vCPUs, summing to 2.2 min.", "BoltzTraP2, band interpolation and Boltzmann transport, 3 runs (16 atoms, 11 bands): from 3 s (56 irreducible k-points) to 4 s (300 irreducible k-points) on 4 vCPUs (AMD EPYC), summing to 11 s.", "Together these used 36 vCPU-minutes."]}}